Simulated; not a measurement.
{"series": "The resistivity of foreign atoms on the Al site of CuAl2", "what_changes": "the foreign element", "about": "These values are gathered from the members' own records, and the series may have further members that aren't given here. A pair of members is compared in the methods that have both. The methods disagree on it if two put it in opposite orders, each by more than any stated margin, and it's otherwise too close to tell if one is within that margin. Signs are counted likewise. A percentage is null where the mean size is within the margin. Agreement between methods doesn't show that they're right.", "quantities": [{"quantity": "the added resistivity in the dilute limit, in µΩ·cm per at.%, as a mean over directions", "methods_and_checks": ["The cold residual resistivity of a lone relaxed defect, by plane-wave PAW DFT, with no spin–orbit coupling. This method passed its lab check on elemental metals. The main method differed from the measured residual resistivities of 67 solutes and vacancies, in 12 elemental metals, by 30% on average, where our limit for passing is 35%. The 6 vacancies were off by a factor of 1.6 on average (5 too high), and the 12 solutes in cobalt by a factor of 1.6 on average (11 too low). The worst was a magnetic solute, too low by a factor of 4.9 in r²SCAN, but within a quarter in three other functionals. The main method differed from 6 less certain values, among them Ru's only two, by a factor of 2.3 on average. We found no measurement for Rh, Ir or a compound."], "members": [{"member": "H bound to a vacancy on the Al site", "r²SCAN": 8.16, "PBEsol": 7.44, "RPBE": 7.38, "LAK": 8.59}, {"member": "B bound to a vacancy on the Al site", "r²SCAN": 7.05, "PBEsol": 6.26, "RPBE": 6.01, "LAK": 7.28}, {"member": "C bound to a vacancy on the Al site", "note": "In r²SCAN it's only metastable, since the same atoms are 0.20 eV lower as a pair: C in a hole 2.9 Å from a vacancy on the Al site.", "r²SCAN": 10.9, "PBEsol": 9.92, "RPBE": 9.63, "LAK": 11.3}, {"member": "N bound to a vacancy on the Al site", "r²SCAN": 16.1, "PBEsol": 14.9, "RPBE": 14.5, "LAK": 16.6}, {"member": "O bound to a vacancy on the Al site", "r²SCAN": 12.9, "PBEsol": 12.0, "RPBE": 11.6, "LAK": 13.4}, {"member": "F bound to a vacancy on the Al site", "r²SCAN": 11.9, "PBEsol": 11.1, "RPBE": 10.8, "LAK": 12.4}, {"member": "Mg", "r²SCAN": 2.46, "PBEsol": 2.27, "RPBE": 2.23, "LAK": 2.56}, {"member": "Si", "r²SCAN": 1.81, "PBEsol": 1.56, "RPBE": 1.5, "LAK": 1.86}, {"member": "P", "note": "Another form lies within 0.04 eV, and may be the real one.", "r²SCAN": 5.33, "PBEsol": 4.67, "RPBE": 4.54, "LAK": 5.53}, {"member": "S bound to a vacancy on the Al site", "r²SCAN": 11.7, "PBEsol": 10.5, "RPBE": 10.3, "LAK": 12.2}, {"member": "Cl bound to a vacancy on the Al site", "r²SCAN": 14.6, "PBEsol": 13.4, "RPBE": 12.9, "LAK": 15.0}, {"member": "Ar", "r²SCAN": 13.4, "PBEsol": 12.3, "RPBE": 11.6, "LAK": 13.8}, {"member": "Ti", "r²SCAN": 11.2, "PBEsol": 10.7, "RPBE": 10.1, "LAK": 11.2}, {"member": "V", "note": "It has a moment only in r²SCAN, PBEsol and RPBE, and r²SCAN tends to overstate metals' moments.", "r²SCAN": 12.6, "PBEsol": 13.9, "RPBE": 12.4}, {"member": "Cr", "note": "The functionals differ widely here. A magnetic defect's scattering depends on how near each puts its spin-split levels to the Fermi level, so the first one's value is no surer than the others'.", "r²SCAN": 7.89, "PBEsol": 8.98, "RPBE": 7.5}, {"member": "Mn", "note": "The functionals differ widely here. A magnetic defect's scattering depends on how near each puts its spin-split levels to the Fermi level, so the first one's value is no surer than the others'.", "r²SCAN": 5.22, "PBEsol": 6.72, "RPBE": 5.38}, {"member": "Fe", "r²SCAN": 8.22, "PBEsol": 10.2, "RPBE": 8.69}, {"member": "Co", "note": "In r²SCAN it lies 0.8 eV above two separate defects, Co on the Cu site and Cu on the Al site, so it's probably only metastable against parting into those. It has a moment only in r²SCAN and RPBE, and r²SCAN tends to overstate metals' moments.", "r²SCAN": 7.59, "PBEsol": 10.8, "RPBE": 10.1}, {"member": "Ni", "note": "In r²SCAN it lies 0.7 eV above two separate defects, Ni on the Cu site and Cu on the Al site, so it's probably only metastable against parting into those.", "r²SCAN": 6.1, "PBEsol": 5.47, "RPBE": 5.15, "LAK": 6.38}, {"member": "Zn", "r²SCAN": 0.798, "PBEsol": 0.71, "RPBE": 0.681, "LAK": 0.827}, {"member": "Ga", "r²SCAN": 0.412, "PBEsol": 0.343, "RPBE": 0.304, "LAK": 0.328}, {"member": "Ge", "r²SCAN": 1.96, "PBEsol": 1.67, "RPBE": 1.56, "LAK": 1.9}, {"member": "Zr bound to a vacancy on the Al site", "note": "A host atom has moved 0.77 Å from its site, so the name says only how the defect began, and the method is less reliable for it.", "r²SCAN": 12.3, "PBEsol": 11.7, "RPBE": 11.2, "LAK": 12.3}, {"member": "Nb", "r²SCAN": 16.3, "PBEsol": 15.4, "RPBE": 14.8, "LAK": 16.3}, {"member": "Mo", "r²SCAN": 19.2, "PBEsol": 18.1, "RPBE": 17.4, "LAK": 19.4}, {"member": "Ru", "note": "In r²SCAN it lies 0.4 eV above two separate defects, Ru on the Cu site and Cu on the Al site, so it's probably only metastable against parting into those.", "r²SCAN": 17.3, "PBEsol": 16.1, "RPBE": 15.4, "LAK": 17.8}, {"member": "Rh", "note": "In r²SCAN it lies 0.4 eV above two separate defects, Rh on the Cu site and Cu on the Al site, so it's probably only metastable against parting into those.", "r²SCAN": 12.1, "PBEsol": 11.1, "RPBE": 10.5, "LAK": 12.5}, {"member": "Pd", "r²SCAN": 7.21, "PBEsol": 6.56, "RPBE": 6.12, "LAK": 7.42}, {"member": "Ag", "r²SCAN": 4.07, "PBEsol": 3.67, "RPBE": 3.46, "LAK": 4.25}, {"member": "In", "r²SCAN": 0.581, "PBEsol": 0.518, "RPBE": 0.488, "LAK": 0.563}, {"member": "Sn", "r²SCAN": 0.923, "PBEsol": 0.812, "RPBE": 0.754, "LAK": 0.805}, {"member": "Sb", "r²SCAN": 2.72, "PBEsol": 2.39, "RPBE": 2.29, "LAK": 2.65}, {"member": "Hf", "r²SCAN": 11.2, "PBEsol": 10.5, "RPBE": 9.84, "LAK": 11.0}, {"member": "Ta", "r²SCAN": 14.1, "PBEsol": 13.4, "RPBE": 12.6, "LAK": 13.9}, {"member": "W", "r²SCAN": 17.8, "PBEsol": 16.8, "RPBE": 16.1, "LAK": 17.8}, {"member": "Re", "r²SCAN": 20.0, "PBEsol": 18.7, "RPBE": 18.1, "LAK": 20.4}, {"member": "Ir", "note": "In r²SCAN it lies 0.7 eV above two separate defects, Ir on the Cu site and Cu on the Al site, so it's probably only metastable against parting into those.", "r²SCAN": 13.3, "PBEsol": 12.3, "RPBE": 11.6, "LAK": 13.8}, {"member": "Pt", "note": "In r²SCAN it lies 0.4 eV above two separate defects, Pt on the Cu site and Cu on the Al site, so it's probably only metastable against parting into those.", "r²SCAN": 8.27, "PBEsol": 7.5, "RPBE": 6.93, "LAK": 8.5}], "agreement": {"margin": 0.1, "PBEsol against r²SCAN": {"on_each_member's_sign": {"agree": 38, "disagree": 0}, "on_each_pair's_order": {"agree": 674, "disagree": 20, "too_close_to_tell": 9}, "mean_difference": -0.377, "mean_absolute_difference_as_percent_of_the_mean_size": 9.1, "mean_absolute_difference_in_changes_between_members_as_percent_of_their_mean_size": 14.3}, "RPBE against r²SCAN": {"on_each_member's_sign": {"agree": 38, "disagree": 0}, "on_each_pair's_order": {"agree": 678, "disagree": 15, "too_close_to_tell": 10}, "mean_difference": -0.875, "mean_absolute_difference_as_percent_of_the_mean_size": 11.1, "mean_absolute_difference_in_changes_between_members_as_percent_of_their_mean_size": 13.9}, "LAK against r²SCAN": {"on_each_member's_sign": {"agree": 33, "disagree": 0}, "on_each_pair's_order": {"agree": 512, "disagree": 3, "too_close_to_tell": 13}, "mean_difference": 0.194, "mean_absolute_difference_as_percent_of_the_mean_size": 2.5, "mean_absolute_difference_in_changes_between_members_as_percent_of_their_mean_size": 3.9}}}]}